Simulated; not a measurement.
{"material": "amorphous Ga₀.₆Zr₀.₄O₁.₇ on 4H-SiC", "family": "amorphous insulators on GaN and silicon carbide", "design": {"channel": "4H-SiC", "host": "Ga", "guest": "Zr", "share": 0.4, "nitrogen": 0}, "what": "one periodic stack of amorphous Ga₀.₆Zr₀.₄O₁.₇ and 4H-SiC(0001), with two interfaces", "formula": "Ga24Zr16C120H24O80Si120", "method": "Quenched from the melt with the learned potential PET-MAD, and partly relaxed in r²SCAN with the channel's inner planes held. The barriers use this stack's line-up, HSE06 edges for the channel, and dielectric-dependent PBE0 edges for the vibrating glass. The channel is two mirrored halves, whose backs are capped with hydrogen and face each other across a gap.", "check_against_measurements": {"summary": "Barriers for holes were compared with 18 photoemission values from three groups, mostly of simple oxides on GaN. A change of insulator within one group's values was 0.63 eV off, against 1.03 eV for predicting no change, but among the metal oxides alone it was hardly better than predicting no change. Barriers for electrons failed the same check (1.6 eV off, no better than no change), and oxynitrides, the interface's own dipole and the other properties are unchecked.", "properties": {"barrier for holes": {"bar": "missed, with an error in a change of 0.63 eV, where 0.5 was allowed and predicting no change gives 1.03", "least_change_taken_as_resolved": "0.65 eV"}}, "failed": {"barrier for electrons": "an error in a change of 1.63 eV, against a bar of 0.50 and 1.60 for predicting no change"}}, "known_limit": "Against 12 measured cases on GaN and SiC, ten of this method's conduction edges were within about 0.8 eV, as often high as low. MgO's was about 3 eV too low, and that of an oxide of Al and Ti 1.5 eV too high. So a change in the barrier for electrons between insulators was no better than predicting none.", "caveats": ["By our own rule, a cell is partly crystallised if its cations' strongest Bragg peak is over half a perfect crystal's. Glassy ones have 0.15 to 0.4 of it, and some lie between.", "The hybrid's gaps of these glasses can miss those of real films by about 2 eV either way. Silica's is 9.9 eV against a measured 8.9 (Afanas'ev and Stesmans, 2000), and MgO's barriers on GaN are 2.3 eV for holes and 0.1 for electrons, against a measured 1.2 and 2.8 (Supardan and colleagues, 2019)."], "quench_ps": 14.1, "partly_crystallised": false, "strongest_bragg_peak_of_the_cations": 0.198, "barriers_ev": {"electrons": -0.158, "holes": 2.309}, "r2scan_gap_at_one_k_point_ev": 2.022, "largest_force_left_ev_angstrom": 0.06, "structure_from_learned_potential": {"lattice_angstrom": [[9.228, 5.328, 0.0], [-9.228, 5.328, 0.0], [0.0, 0.0, 45.771]], "sites_fractional": [["Si", 0.9999, 0.5043, 0.5989], ["Si", 0.1632, 0.8366, 0.6003], ["Si", 0.9971, 0.0039, 0.6001], ["Si", 0.167, 0.3346, 0.6009], ["Si", 0.3331, 0.6675, 0.6008], ["Si", 0.3322, 0.1698, 0.6], ["Si", 0.5002, 0.5015, 0.5991], ["Si", 0.6626, 0.8332, 0.5974], ["Si", 0.4982, 0.0004, 0.6001], ["Si", 0.6674, 0.3376, 0.598], ["Si", 0.8325, 0.6694, 0.5989], ["Si", 0.8301, 0.1685, 0.5987], ["C", 0.1675, 0.6693, 0.5863], ["C", 0.332, 0.0018, 0.5864], ["C", 0.1651, 0.1692, 0.5857], ["C", 0.3328, 0.501, 0.5863], ["C", 0.4957, 0.8333, 0.5851], ["C", 0.5003, 0.336, 0.5852], ["C", 0.6656, 0.6668, 0.5849], ["C", 0.8303, 0.0021, 0.5852], ["C", 0.6645, 0.1686, 0.5853], ["C", 0.8347, 0.5035, 0.5846], ["C", 0.9976, 0.8366, 0.5856], ["C", 0.0005, 0.336, 0.5863], ["Si", 0.1671, 0.6673, 0.5444], ["Si", 0.3329, 0.0002, 0.5446], ["Si", 0.1663, 0.1672, 0.5444], ["Si", 0.3331, 0.5, 0.5444], ["Si", 0.4985, 0.833, 0.544], ["Si", 0.4998, 0.3337, 0.5439], ["Si", 0.6665, 0.6663, 0.5437], ["Si", 0.833, 0.0005, 0.5439], ["Si", 0.666, 0.1667, 0.544], ["Si", 0.8339, 0.5007, 0.5436], ["Si", 0.9997, 0.8342, 0.5442], ["Si", 0.0004, 0.3338, 0.5443], ["C", 0.1667, 0.5, 0.5301], ["C", 0.3333, 0.8333, 0.5301], ["C", 0.1667, 1.0, 0.5301], ["C", 0.3333, 0.3333, 0.5301], ["C", 0.5, 0.6667, 0.5301], ["C", 0.5, 0.1667, 0.5301], ["C", 0.6667, 0.5, 0.5301], ["C", 0.8333, 0.8333, 0.5301], ["C", 0.6667, 1.0, 0.5301], ["C", 0.8333, 0.3333, 0.5301], ["C", 0.0, 0.6667, 0.5301], ["C", 0.0, 0.1667, 0.5301], ["Si", 0.1667, 0.5, 0.4887], ["Si", 0.3333, 0.8333, 0.4887], ["Si", 0.1667, 1.0, 0.4887], ["Si", 0.3333, 0.3333, 0.4887], ["Si", 0.5, 0.6667, 0.4887], ["Si", 0.5, 0.1667, 0.4887], ["Si", 0.6667, 0.5, 0.4887], ["Si", 0.8333, 0.8333, 0.4887], ["Si", 0.6667, 1.0, 0.4887], ["Si", 0.8333, 0.3333, 0.4887], ["Si", 0.0, 0.6667, 0.4887], ["Si", 0.0, 0.1667, 0.4887], ["C", 0.1667, 0.6667, 0.4749], ["C", 0.3333, 0.0, 0.4749], ["C", 0.1667, 0.1667, 0.4749], ["C", 0.3333, 0.5, 0.4749], ["C", 0.5, 0.8333, 0.4749], ["C", 0.5, 0.3333, 0.4749], ["C", 0.6667, 0.6667, 0.4749], ["C", 0.8333, 0.0, 0.4749], ["C", 0.6667, 0.1667, 0.4749], ["C", 0.8333, 0.5, 0.4749], ["C", 0.0, 0.8333, 0.4749], ["C", 0.0, 0.3333, 0.4749], ["Si", 0.1667, 0.6667, 0.4337], ["Si", 0.3333, 0.0, 0.4337], ["Si", 0.1667, 0.1667, 0.4337], ["Si", 0.3333, 0.5, 0.4337], ["Si", 0.5, 0.8333, 0.4337], ["Si", 0.5, 0.3333, 0.4337], ["Si", 0.6667, 0.6667, 0.4337], ["Si", 0.8333, 0.0, 0.4337], ["Si", 0.6667, 0.1667, 0.4337], ["Si", 0.8333, 0.5, 0.4337], ["Si", 0.0, 0.8333, 0.4337], ["Si", 0.0, 0.3333, 0.4337], ["C", 1.0, 0.5, 0.4201], ["C", 0.1667, 0.8333, 0.4201], ["C", 0.0, 0.0, 0.4201], ["C", 0.1667, 0.3333, 0.4201], ["C", 0.3333, 0.6667, 0.4201], ["C", 0.3333, 0.1667, 0.4201], ["C", 0.5, 0.5, 0.4201], ["C", 0.6667, 0.8333, 0.4201], ["C", 0.5, 1.0, 0.4201], ["C", 0.6667, 0.3333, 0.4201], ["C", 0.8333, 0.6667, 0.4201], ["C", 0.8333, 0.1667, 0.4201], ["Si", 1.0, 0.5, 0.3787], ["Si", 0.1667, 0.8333, 0.3787], ["Si", 0.0, 0.0, 0.3787], ["Si", 0.1667, 0.3333, 0.3787], ["Si", 0.3333, 0.6667, 0.3787], ["Si", 0.3333, 0.1667, 0.3787], ["Si", 0.5, 0.5, 0.3787], ["Si", 0.6667, 0.8333, 0.3787], ["Si", 0.5, 1.0, 0.3787], ["Si", 0.6667, 0.3333, 0.3787], ["Si", 0.8333, 0.6667, 0.3787], ["Si", 0.8333, 0.1667, 0.3787], ["C", 0.1667, 0.6667, 0.3649], ["C", 0.3333, 0.0, 0.3649], ["C", 0.1667, 0.1667, 0.3649], ["C", 0.3333, 0.5, 0.3649], ["C", 0.5, 0.8333, 0.3649], ["C", 0.5, 0.3333, 0.3649], ["C", 0.6667, 0.6667, 0.3649], ["C", 0.8333, 0.0, 0.3649], ["C", 0.6667, 0.1667, 0.3649], ["C", 0.8333, 0.5, 0.3649], ["C", 0.0, 0.8333, 0.3649], ["C", 0.0, 0.3333, 0.3649], ["H", 0.1667, 0.6667, 0.3415], ["H", 0.3333, 0.0, 0.3415], ["H", 0.1667, 0.1667, 0.3415], ["H", 0.3333, 0.5, 0.3415], ["H", 0.5, 0.8333, 0.3415], ["H", 0.5, 0.3333, 0.3415], ["H", 0.6667, 0.6667, 0.3415], ["H", 0.8333, 0.0, 0.3415], ["H", 0.6667, 0.1667, 0.3415], ["H", 0.8333, 0.5, 0.3415], ["H", 0.0, 0.8333, 0.3415], ["H", 0.0, 0.3333, 0.3415], ["Si", 0.002, 0.5058, 0.9995], ["Si", 0.1685, 0.8403, 0.0007], ["Si", 0.9949, 0.0003, 0.9987], ["Si", 0.1692, 0.335, 0.9984], ["Si", 0.3325, 0.6697, 0.9998], ["Si", 0.333, 0.1677, 0.002], ["Si", 0.5019, 0.5027, 0.9999], ["Si", 0.6624, 0.8338, 0.0003], ["Si", 0.499, 0.001, 0.9997], ["Si", 0.6685, 0.3332, 0.0001], ["Si", 0.8325, 0.6675, 0.0002], ["Si", 0.8324, 0.1653, 0.9997], ["C", 0.1672, 0.6706, 0.0137], ["C", 0.3352, 0.0027, 0.0145], ["C", 0.1643, 0.1667, 0.0134], ["C", 0.3335, 0.5026, 0.0132], ["C", 0.4977, 0.8346, 0.0138], ["C", 0.502, 0.3351, 0.0138], ["C", 0.6665, 0.6692, 0.0136], ["C", 0.8305, 0.9997, 0.0139], ["C", 0.6663, 0.1663, 0.0135], ["C", 0.8336, 0.5004, 0.0138], ["C", 0.9996, 0.8358, 0.0132], ["C", 0.0008, 0.3354, 0.0118], ["Si", 0.1667, 0.6672, 0.055], ["Si", 0.3338, 0.0003, 0.0554], ["Si", 0.1657, 0.1666, 0.0547], ["Si", 0.3332, 0.5004, 0.0546], ["Si", 0.4996, 0.8335, 0.055], ["Si", 0.5007, 0.3339, 0.0551], ["Si", 0.6666, 0.6672, 0.0549], ["Si", 0.8329, 0.9999, 0.0549], ["Si", 0.6666, 0.1664, 0.0549], ["Si", 0.8334, 0.4999, 0.055], ["Si", 0.9999, 0.834, 0.0547], ["Si", 0.0003, 0.3337, 0.0542], ["C", 0.1667, 0.5, 0.0686], ["C", 0.3333, 0.8333, 0.0686], ["C", 0.1667, 1.0, 0.0686], ["C", 0.3333, 0.3333, 0.0686], ["C", 0.5, 0.6667, 0.0686], ["C", 0.5, 0.1667, 0.0686], ["C", 0.6667, 0.5, 0.0686], ["C", 0.8333, 0.8333, 0.0686], ["C", 0.6667, 1.0, 0.0686], ["C", 0.8333, 0.3333, 0.0686], ["C", 0.0, 0.6667, 0.0686], ["C", 0.0, 0.1667, 0.0686], ["Si", 0.1667, 0.5, 0.11], ["Si", 0.3333, 0.8333, 0.11], ["Si", 0.1667, 1.0, 0.11], ["Si", 0.3333, 0.3333, 0.11], ["Si", 0.5, 0.6667, 0.11], ["Si", 0.5, 0.1667, 0.11], ["Si", 0.6667, 0.5, 0.11], ["Si", 0.8333, 0.8333, 0.11], ["Si", 0.6667, 1.0, 0.11], ["Si", 0.8333, 0.3333, 0.11], ["Si", 0.0, 0.6667, 0.11], ["Si", 0.0, 0.1667, 0.11], ["C", 0.1667, 0.6667, 0.1238], ["C", 0.3333, 0.0, 0.1238], ["C", 0.1667, 0.1667, 0.1238], ["C", 0.3333, 0.5, 0.1238], ["C", 0.5, 0.8333, 0.1238], ["C", 0.5, 0.3333, 0.1238], ["C", 0.6667, 0.6667, 0.1238], ["C", 0.8333, 0.0, 0.1238], ["C", 0.6667, 0.1667, 0.1238], ["C", 0.8333, 0.5, 0.1238], ["C", 0.0, 0.8333, 0.1238], ["C", 0.0, 0.3333, 0.1238], ["Si", 0.1667, 0.6667, 0.165], ["Si", 0.3333, 0.0, 0.165], ["Si", 0.1667, 0.1667, 0.165], ["Si", 0.3333, 0.5, 0.165], ["Si", 0.5, 0.8333, 0.165], ["Si", 0.5, 0.3333, 0.165], ["Si", 0.6667, 0.6667, 0.165], ["Si", 0.8333, 0.0, 0.165], ["Si", 0.6667, 0.1667, 0.165], ["Si", 0.8333, 0.5, 0.165], ["Si", 0.0, 0.8333, 0.165], ["Si", 0.0, 0.3333, 0.165], ["C", 1.0, 0.5, 0.1787], ["C", 0.1667, 0.8333, 0.1787], ["C", 0.0, 0.0, 0.1787], ["C", 0.1667, 0.3333, 0.1787], ["C", 0.3333, 0.6667, 0.1787], ["C", 0.3333, 0.1667, 0.1787], ["C", 0.5, 0.5, 0.1787], ["C", 0.6667, 0.8333, 0.1787], ["C", 0.5, 1.0, 0.1787], ["C", 0.6667, 0.3333, 0.1787], ["C", 0.8333, 0.6667, 0.1787], ["C", 0.8333, 0.1667, 0.1787], ["Si", 1.0, 0.5, 0.22], ["Si", 0.1667, 0.8333, 0.22], ["Si", 0.0, 0.0, 0.22], ["Si", 0.1667, 0.3333, 0.22], ["Si", 0.3333, 0.6667, 0.22], ["Si", 0.3333, 0.1667, 0.22], ["Si", 0.5, 0.5, 0.22], ["Si", 0.6667, 0.8333, 0.22], ["Si", 0.5, 1.0, 0.22], ["Si", 0.6667, 0.3333, 0.22], ["Si", 0.8333, 0.6667, 0.22], ["Si", 0.8333, 0.1667, 0.22], ["C", 0.1667, 0.6667, 0.2338], ["C", 0.3333, 0.0, 0.2338], ["C", 0.1667, 0.1667, 0.2338], ["C", 0.3333, 0.5, 0.2338], ["C", 0.5, 0.8333, 0.2338], ["C", 0.5, 0.3333, 0.2338], ["C", 0.6667, 0.6667, 0.2338], ["C", 0.8333, 0.0, 0.2338], ["C", 0.6667, 0.1667, 0.2338], ["C", 0.8333, 0.5, 0.2338], ["C", 0.0, 0.8333, 0.2338], ["C", 0.0, 0.3333, 0.2338], ["H", 0.1667, 0.6667, 0.2572], ["H", 0.3333, 0.0, 0.2572], ["H", 0.1667, 0.1667, 0.2572], ["H", 0.3333, 0.5, 0.2572], ["H", 0.5, 0.8333, 0.2572], ["H", 0.5, 0.3333, 0.2572], ["H", 0.6667, 0.6667, 0.2572], ["H", 0.8333, 0.0, 0.2572], ["H", 0.6667, 0.1667, 0.2572], ["H", 0.8333, 0.5, 0.2572], ["H", 0.0, 0.8333, 0.2572], ["H", 0.0, 0.3333, 0.2572], ["Zr", 0.8256, 0.0628, 0.8235], ["Ga", 0.912, 0.6349, 0.7675], ["Ga", 0.9316, 0.6938, 0.8343], ["O", 0.3342, 0.1694, 0.9659], ["O", 0.9733, 0.9952, 0.9635], ["Ga", 0.3326, 0.3087, 0.6613], ["Zr", 0.6574, 0.7454, 0.8793], ["O", 0.5455, 0.5454, 0.8579], ["Ga", 0.8243, 0.3421, 0.6579], ["O", 0.6978, 0.5323, 0.9034], ["O", 0.0994, 0.9774, 0.744], ["O", 0.828, 0.8652, 0.9106], ["O", 0.7814, 0.658, 0.7457], ["O", 0.9317, 0.1208, 0.7763], ["Zr", 0.8932, 0.3738, 0.8694], ["O", 0.8245, 0.6539, 0.9651], ["O", 0.3661, 0.8304, 0.7555], ["O", 0.6745, 0.2011, 0.6809], ["O", 0.4852, 0.8403, 0.6914], ["O", 0.7993, 0.8709, 0.7986], ["O", 0.4972, 0.0029, 0.9632], ["Zr", 0.6372, 0.7092, 0.77], ["O", 0.2602, 0.6939, 0.826], ["O", 0.3707, 0.2371, 0.8525], ["O", 0.6445, 0.8177, 0.6325], ["O", 0.8478, 0.7623, 0.8598], ["O", 0.3383, 0.1842, 0.6348], ["O", 0.5011, 0.4949, 0.9646], ["O", 0.981, 0.7691, 0.7972], ["O", 0.1726, 0.1828, 0.6843], ["O", 0.4693, 0.6269, 0.7431], ["Ga", 0.6251, 0.0225, 0.6646], ["Zr", 0.9601, 0.1297, 0.6675], ["O", 0.9964, 0.5101, 0.636], ["Zr", 0.5291, 0.7077, 0.6659], ["O", 0.6726, 0.9092, 0.8545], ["Zr", 0.2515, 0.7493, 0.8692], ["Ga", 0.8116, 0.6662, 0.7053], ["O", 0.31, 0.8194, 0.9172], ["Ga", 0.8209, 0.3432, 0.8045], ["O", 0.3871, 0.2819, 0.914], ["Zr", 0.6174, 0.0642, 0.8768], ["O", 0.4976, 0.7059, 0.8032], ["O", 0.8262, 0.177, 0.6349], ["Ga", 0.3276, 0.4808, 0.7236], ["O", 0.888, 0.4483, 0.7702], ["Ga", 0.1356, 0.1442, 0.7232], ["O", 0.4243, 0.9365, 0.862], ["O", 0.2502, 0.1637, 0.7922], ["O", 0.1112, 0.5215, 0.8694], ["Ga", 0.1623, 0.6939, 0.9442], ["O", 0.3294, 0.6866, 0.9635], ["O", 0.1459, 0.8289, 0.6353], ["Ga", 0.3458, 0.3447, 0.9469], ["Ga", 0.1494, 0.4889, 0.8239], ["Ga", 0.6522, 0.4873, 0.6589], ["O", 0.7068, 0.1484, 0.8095], ["Ga", 0.8136, 0.0827, 0.7422], ["O", 0.9763, 0.335, 0.6774], ["Ga", 0.3434, 0.7211, 0.7875], ["O", 0.6821, 0.328, 0.9637], ["O", 0.5304, 0.1383, 0.9123], ["O", 0.068, 0.682, 0.744], ["O", 0.649, 0.0972, 0.7345], ["O", 0.6556, 0.6434, 0.6853], ["Ga", 0.8142, 0.9721, 0.9422], ["Ga", 0.6933, 0.1797, 0.9389], ["Ga", 0.4606, 0.5338, 0.8224], ["O", 0.1849, 0.3359, 0.9629], ["O", 0.5013, 0.9948, 0.6354], ["Zr", 0.163, 0.5159, 0.6696], ["O", 0.1574, 0.4845, 0.7192], ["Zr", 0.5265, 0.3503, 0.8795], ["O", 0.6614, 0.2736, 0.8655], ["O", 0.6822, 0.3554, 0.6341], ["O", 0.505, 0.5026, 0.636], ["Zr", 0.8108, 0.5117, 0.9348], ["O", 0.2834, 0.3089, 0.7412], ["O", 0.5422, 0.2887, 0.7504], ["O", 0.5284, 0.4793, 0.7907], ["O", 0.0111, 0.5305, 0.9637], ["O", 0.1694, 0.9943, 0.9067], ["O", 0.6483, 0.838, 0.9641], ["O", 0.8209, 0.1489, 0.9636], ["O", 0.2674, 0.4102, 0.8294], ["Zr", 0.9875, 0.8267, 0.8958], ["O", 0.9875, 0.0169, 0.6351], ["Zr", 0.1695, 0.8435, 0.714], ["O", 0.6846, 0.8827, 0.7453], ["Ga", 0.2266, 0.2173, 0.8298], ["O", 0.8312, 0.3436, 0.9142], ["O", 0.841, 0.1682, 0.8667], ["Ga", 0.4074, 0.3051, 0.7705], ["O", 0.9683, 0.33, 0.8246], ["O", 0.9883, 0.8114, 0.6921], ["O", 0.1854, 0.8578, 0.9647], ["O", 0.5024, 0.72, 0.9062], ["O", 0.1873, 0.5304, 0.7821], ["Ga", 0.9956, 0.6945, 0.6574], ["Ga", 0.075, 0.5118, 0.7507], ["O", 0.5011, 0.3418, 0.684], ["Zr", 0.5391, 0.2076, 0.7119], ["O", 0.0324, 0.0782, 0.8287], ["Ga", 0.4884, 0.8232, 0.9373], ["O", 0.0086, 0.6698, 0.9168], ["O", 0.1712, 0.34, 0.6375], ["O", 0.355, 0.024, 0.71], ["O", 0.333, 0.6538, 0.6374], ["O", 0.822, 0.5196, 0.6823], ["O", 0.9608, 0.1326, 0.7167], ["O", 0.3481, 0.5016, 0.6828], ["O", 0.8266, 0.6577, 0.635], ["O", 0.672, 0.0068, 0.9192], ["Ga", 0.5228, 0.8936, 0.7308], ["O", 0.1413, 0.6849, 0.6842], ["Zr", 0.0211, 0.9935, 0.7852], ["Zr", 0.3356, 0.0422, 0.9317], ["O", 0.857, 0.4957, 0.8331], ["O", 0.0929, 0.7865, 0.8599], ["O", 0.7597, 0.9791, 0.6782]]}, "structure_after_r2scan": {"lattice_angstrom": [[9.228, 5.328, 0.0], [-9.228, 5.328, 0.0], [0.0, 0.0, 45.771]], "sites_fractional": [["Si", 0.0007, 0.5018, 0.5985], ["Si", 0.1645, 0.8346, 0.6], ["Si", 0.9979, 0.0015, 0.5996], ["Si", 0.167, 0.3318, 0.6006], ["Si", 0.3342, 0.6646, 0.6005], ["Si", 0.3331, 0.1682, 0.5995], ["Si", 0.502, 0.4993, 0.5987], ["Si", 0.6634, 0.8317, 0.5971], ["Si", 0.4981, 0.9979, 0.5994], ["Si", 0.669, 0.3352, 0.5977], ["Si", 0.8336, 0.667, 0.5985], ["Si", 0.8317, 0.1664, 0.5977], ["C", 0.1685, 0.6674, 0.5863], ["C", 0.3324, 0.0002, 0.5862], ["C", 0.1657, 0.167, 0.5856], ["C", 0.3337, 0.4985, 0.5862], ["C", 0.4963, 0.8312, 0.5849], ["C", 0.5015, 0.3339, 0.5851], ["C", 0.6669, 0.6658, 0.5849], ["C", 0.8312, 0.9998, 0.5848], ["C", 0.6653, 0.1664, 0.5851], ["C", 0.8355, 0.5014, 0.5844], ["C", 0.9986, 0.8347, 0.5855], ["C", 0.001, 0.3341, 0.586], ["Si", 0.1674, 0.6669, 0.5444], ["Si", 0.3329, 0.9998, 0.5445], ["Si", 0.1664, 0.1668, 0.5443], ["Si", 0.3333, 0.4995, 0.5444], ["Si", 0.4984, 0.8325, 0.5438], ["Si", 0.5001, 0.3334, 0.5438], ["Si", 0.6667, 0.6662, 0.5437], ["Si", 0.833, 0.9999, 0.5437], ["Si", 0.666, 0.1664, 0.5438], ["Si", 0.834, 0.5005, 0.5435], ["Si", 0.9997, 0.8338, 0.5442], ["Si", 0.0006, 0.3335, 0.5441], ["C", 0.1667, 0.5, 0.5301], ["C", 0.3333, 0.8333, 0.5301], ["C", 0.1667, 1.0, 0.5301], ["C", 0.3333, 0.3333, 0.5301], ["C", 0.5, 0.6667, 0.5301], ["C", 0.5, 0.1667, 0.5301], ["C", 0.6667, 0.5, 0.5301], ["C", 0.8333, 0.8333, 0.5301], ["C", 0.6667, 1.0, 0.5301], ["C", 0.8333, 0.3333, 0.5301], ["C", 0.0, 0.6667, 0.5301], ["C", 0.0, 0.1667, 0.5301], ["Si", 0.1667, 0.5, 0.4887], ["Si", 0.3333, 0.8333, 0.4887], ["Si", 0.1667, 1.0, 0.4887], ["Si", 0.3333, 0.3333, 0.4887], ["Si", 0.5, 0.6667, 0.4887], ["Si", 0.5, 0.1667, 0.4887], ["Si", 0.6667, 0.5, 0.4887], ["Si", 0.8333, 0.8333, 0.4887], ["Si", 0.6667, 1.0, 0.4887], ["Si", 0.8333, 0.3333, 0.4887], ["Si", 0.0, 0.6667, 0.4887], ["Si", 0.0, 0.1667, 0.4887], ["C", 0.1667, 0.6667, 0.4749], ["C", 0.3333, 0.0, 0.4749], ["C", 0.1667, 0.1667, 0.4749], ["C", 0.3333, 0.5, 0.4749], ["C", 0.5, 0.8333, 0.4749], ["C", 0.5, 0.3333, 0.4749], ["C", 0.6667, 0.6667, 0.4749], ["C", 0.8333, 0.0, 0.4749], ["C", 0.6667, 0.1667, 0.4749], ["C", 0.8333, 0.5, 0.4749], ["C", 0.0, 0.8333, 0.4749], ["C", 0.0, 0.3333, 0.4749], ["Si", 0.1667, 0.6667, 0.4337], ["Si", 0.3333, 0.0, 0.4337], ["Si", 0.1667, 0.1667, 0.4337], ["Si", 0.3333, 0.5, 0.4337], ["Si", 0.5, 0.8333, 0.4337], ["Si", 0.5, 0.3333, 0.4337], ["Si", 0.6667, 0.6667, 0.4337], ["Si", 0.8333, 0.0, 0.4337], ["Si", 0.6667, 0.1667, 0.4337], ["Si", 0.8333, 0.5, 0.4337], ["Si", 0.0, 0.8333, 0.4337], ["Si", 0.0, 0.3333, 0.4337], ["C", 1.0, 0.5, 0.4201], ["C", 0.1667, 0.8333, 0.4201], ["C", 0.0, 0.0, 0.4201], ["C", 0.1667, 0.3333, 0.4201], ["C", 0.3333, 0.6667, 0.4201], ["C", 0.3333, 0.1667, 0.4201], ["C", 0.5, 0.5, 0.4201], ["C", 0.6667, 0.8333, 0.4201], ["C", 0.5, 1.0, 0.4201], ["C", 0.6667, 0.3333, 0.4201], ["C", 0.8333, 0.6667, 0.4201], ["C", 0.8333, 0.1667, 0.4201], ["Si", 1.0, 0.5, 0.3787], ["Si", 0.1667, 0.8333, 0.3787], ["Si", 0.0, 0.0, 0.3787], ["Si", 0.1667, 0.3333, 0.3787], ["Si", 0.3333, 0.6667, 0.3787], ["Si", 0.3333, 0.1667, 0.3787], ["Si", 0.5, 0.5, 0.3787], ["Si", 0.6667, 0.8333, 0.3787], ["Si", 0.5, 1.0, 0.3787], ["Si", 0.6667, 0.3333, 0.3787], ["Si", 0.8333, 0.6667, 0.3787], ["Si", 0.8333, 0.1667, 0.3787], ["C", 0.1667, 0.6667, 0.3649], ["C", 0.3333, 0.0, 0.3649], ["C", 0.1667, 0.1667, 0.3649], ["C", 0.3333, 0.5, 0.3649], ["C", 0.5, 0.8333, 0.3649], ["C", 0.5, 0.3333, 0.3649], ["C", 0.6667, 0.6667, 0.3649], ["C", 0.8333, 0.0, 0.3649], ["C", 0.6667, 0.1667, 0.3649], ["C", 0.8333, 0.5, 0.3649], ["C", 0.0, 0.8333, 0.3649], ["C", 0.0, 0.3333, 0.3649], ["H", 0.1667, 0.6667, 0.3415], ["H", 0.3333, 0.0, 0.3415], ["H", 0.1667, 0.1667, 0.3415], ["H", 0.3333, 0.5, 0.3415], ["H", 0.5, 0.8333, 0.3415], ["H", 0.5, 0.3333, 0.3415], ["H", 0.6667, 0.6667, 0.3415], ["H", 0.8333, 0.0, 0.3415], ["H", 0.6667, 0.1667, 0.3415], ["H", 0.8333, 0.5, 0.3415], ["H", 0.0, 0.8333, 0.3415], ["H", 0.0, 0.3333, 0.3415], ["Si", 0.0025, 0.5031, 0.9997], ["Si", 0.1689, 0.8385, 0.0004], ["Si", 0.9952, 0.9982, 0.9985], ["Si", 0.1694, 0.333, 0.9981], ["Si", 0.3334, 0.6674, 1.0], ["Si", 0.3323, 0.1653, 0.002], ["Si", 0.5014, 0.5002, 0.9995], ["Si", 0.6623, 0.8309, 0.0001], ["Si", 0.5, 0.0011, 0.9996], ["Si", 0.6684, 0.331, 0.0002], ["Si", 0.8329, 0.6654, 0.9996], ["Si", 0.8325, 0.1628, 0.9995], ["C", 0.1679, 0.669, 0.0135], ["C", 0.3351, 0.0009, 0.0143], ["C", 0.164, 0.1649, 0.0133], ["C", 0.3338, 0.5008, 0.0131], ["C", 0.4984, 0.8337, 0.0134], ["C", 0.5018, 0.3331, 0.0136], ["C", 0.6668, 0.6669, 0.0132], ["C", 0.8306, 0.9974, 0.0137], ["C", 0.6673, 0.1651, 0.0135], ["C", 0.8338, 0.4989, 0.0136], ["C", 0.9998, 0.8338, 0.0128], ["C", 0.0009, 0.333, 0.0117], ["Si", 0.1668, 0.667, 0.0549], ["Si", 0.3338, 1.0, 0.0554], ["Si", 0.1655, 0.1661, 0.0547], ["Si", 0.3332, 0.5001, 0.0546], ["Si", 0.4997, 0.8334, 0.0549], ["Si", 0.5007, 0.3336, 0.055], ["Si", 0.6666, 0.6667, 0.0547], ["Si", 0.8328, 0.9993, 0.0548], ["Si", 0.6667, 0.1661, 0.0549], ["Si", 0.8334, 0.4996, 0.0549], ["Si", 0.9999, 0.8336, 0.0546], ["Si", 0.0003, 0.3331, 0.0542], ["C", 0.1667, 0.5, 0.0686], ["C", 0.3333, 0.8333, 0.0686], ["C", 0.1667, 1.0, 0.0686], ["C", 0.3333, 0.3333, 0.0686], ["C", 0.5, 0.6667, 0.0686], ["C", 0.5, 0.1667, 0.0686], ["C", 0.6667, 0.5, 0.0686], ["C", 0.8333, 0.8333, 0.0686], ["C", 0.6667, 1.0, 0.0686], ["C", 0.8333, 0.3333, 0.0686], ["C", 0.0, 0.6667, 0.0686], ["C", 0.0, 0.1667, 0.0686], ["Si", 0.1667, 0.5, 0.11], ["Si", 0.3333, 0.8333, 0.11], ["Si", 0.1667, 1.0, 0.11], ["Si", 0.3333, 0.3333, 0.11], ["Si", 0.5, 0.6667, 0.11], ["Si", 0.5, 0.1667, 0.11], ["Si", 0.6667, 0.5, 0.11], ["Si", 0.8333, 0.8333, 0.11], ["Si", 0.6667, 1.0, 0.11], ["Si", 0.8333, 0.3333, 0.11], ["Si", 0.0, 0.6667, 0.11], ["Si", 0.0, 0.1667, 0.11], ["C", 0.1667, 0.6667, 0.1238], ["C", 0.3333, 0.0, 0.1238], ["C", 0.1667, 0.1667, 0.1238], ["C", 0.3333, 0.5, 0.1238], ["C", 0.5, 0.8333, 0.1238], ["C", 0.5, 0.3333, 0.1238], ["C", 0.6667, 0.6667, 0.1238], ["C", 0.8333, 0.0, 0.1238], ["C", 0.6667, 0.1667, 0.1238], ["C", 0.8333, 0.5, 0.1238], ["C", 0.0, 0.8333, 0.1238], ["C", 0.0, 0.3333, 0.1238], ["Si", 0.1667, 0.6667, 0.165], ["Si", 0.3333, 0.0, 0.165], ["Si", 0.1667, 0.1667, 0.165], ["Si", 0.3333, 0.5, 0.165], ["Si", 0.5, 0.8333, 0.165], ["Si", 0.5, 0.3333, 0.165], ["Si", 0.6667, 0.6667, 0.165], ["Si", 0.8333, 0.0, 0.165], ["Si", 0.6667, 0.1667, 0.165], ["Si", 0.8333, 0.5, 0.165], ["Si", 0.0, 0.8333, 0.165], ["Si", 0.0, 0.3333, 0.165], ["C", 1.0, 0.5, 0.1787], ["C", 0.1667, 0.8333, 0.1787], ["C", 0.0, 0.0, 0.1787], ["C", 0.1667, 0.3333, 0.1787], ["C", 0.3333, 0.6667, 0.1787], ["C", 0.3333, 0.1667, 0.1787], ["C", 0.5, 0.5, 0.1787], ["C", 0.6667, 0.8333, 0.1787], ["C", 0.5, 1.0, 0.1787], ["C", 0.6667, 0.3333, 0.1787], ["C", 0.8333, 0.6667, 0.1787], ["C", 0.8333, 0.1667, 0.1787], ["Si", 1.0, 0.5, 0.22], ["Si", 0.1667, 0.8333, 0.22], ["Si", 0.0, 0.0, 0.22], ["Si", 0.1667, 0.3333, 0.22], ["Si", 0.3333, 0.6667, 0.22], ["Si", 0.3333, 0.1667, 0.22], ["Si", 0.5, 0.5, 0.22], ["Si", 0.6667, 0.8333, 0.22], ["Si", 0.5, 1.0, 0.22], ["Si", 0.6667, 0.3333, 0.22], ["Si", 0.8333, 0.6667, 0.22], ["Si", 0.8333, 0.1667, 0.22], ["C", 0.1667, 0.6667, 0.2338], ["C", 0.3333, 0.0, 0.2338], ["C", 0.1667, 0.1667, 0.2338], ["C", 0.3333, 0.5, 0.2338], ["C", 0.5, 0.8333, 0.2338], ["C", 0.5, 0.3333, 0.2338], ["C", 0.6667, 0.6667, 0.2338], ["C", 0.8333, 0.0, 0.2338], ["C", 0.6667, 0.1667, 0.2338], ["C", 0.8333, 0.5, 0.2338], ["C", 0.0, 0.8333, 0.2338], ["C", 0.0, 0.3333, 0.2338], ["H", 0.1667, 0.6667, 0.2572], ["H", 0.3333, 0.0, 0.2572], ["H", 0.1667, 0.1667, 0.2572], ["H", 0.3333, 0.5, 0.2572], ["H", 0.5, 0.8333, 0.2572], ["H", 0.5, 0.3333, 0.2572], ["H", 0.6667, 0.6667, 0.2572], ["H", 0.8333, 0.0, 0.2572], ["H", 0.6667, 0.1667, 0.2572], ["H", 0.8333, 0.5, 0.2572], ["H", 0.0, 0.8333, 0.2572], ["H", 0.0, 0.3333, 0.2572], ["Zr", 0.8382, 0.0447, 0.8241], ["Ga", 0.9265, 0.6178, 0.7678], ["Ga", 0.9437, 0.6787, 0.8351], ["O", 0.3325, 0.1646, 0.9659], ["O", 0.9752, 0.9919, 0.963], ["Ga", 0.3376, 0.2975, 0.6628], ["Zr", 0.6613, 0.7275, 0.8795], ["O", 0.5567, 0.5258, 0.859], ["Ga", 0.8338, 0.35, 0.6594], ["O", 0.7056, 0.5173, 0.9039], ["O", 0.1023, 0.9618, 0.7435], ["O", 0.8301, 0.8526, 0.9105], ["O", 0.794, 0.6395, 0.7462], ["O", 0.9418, 0.0991, 0.7758], ["Zr", 0.9029, 0.3565, 0.8711], ["O", 0.8276, 0.6504, 0.9643], ["O", 0.3862, 0.8129, 0.7598], ["O", 0.6842, 0.1966, 0.6799], ["O", 0.4684, 0.7851, 0.6959], ["O", 0.8117, 0.8539, 0.7995], ["O", 0.5013, 0.0088, 0.9629], ["Zr", 0.6494, 0.6884, 0.7711], ["O", 0.2775, 0.6751, 0.829], ["O", 0.3851, 0.2187, 0.8532], ["O", 0.6463, 0.823, 0.6325], ["O", 0.8549, 0.7458, 0.8601], ["O", 0.3382, 0.1808, 0.6344], ["O", 0.4996, 0.492, 0.964], ["O", 0.9924, 0.7514, 0.7975], ["O", 0.1736, 0.1686, 0.6844], ["O", 0.4866, 0.5958, 0.7441], ["Ga", 0.6552, 0.0372, 0.6574], ["Zr", 0.9658, 0.1235, 0.6678], ["O", 0.9994, 0.5063, 0.6357], ["Zr", 0.5343, 0.7001, 0.6656], ["O", 0.6817, 0.893, 0.8547], ["Zr", 0.2615, 0.7355, 0.8713], ["Ga", 0.8135, 0.6517, 0.7057], ["O", 0.3185, 0.8148, 0.9176], ["Ga", 0.8393, 0.3295, 0.8054], ["O", 0.3881, 0.2713, 0.9146], ["Zr", 0.6249, 0.0492, 0.8766], ["O", 0.5126, 0.6805, 0.8048], ["O", 0.8277, 0.1713, 0.6342], ["Ga", 0.3415, 0.4661, 0.7226], ["O", 0.9073, 0.4341, 0.7709], ["Ga", 0.1382, 0.1307, 0.7237], ["O", 0.4333, 0.9195, 0.8613], ["O", 0.2616, 0.1459, 0.7923], ["O", 0.1201, 0.5063, 0.8705], ["Ga", 0.1676, 0.6896, 0.9449], ["O", 0.3316, 0.6814, 0.9633], ["O", 0.1494, 0.8273, 0.6351], ["Ga", 0.3453, 0.3384, 0.947], ["Ga", 0.1637, 0.4706, 0.8264], ["Ga", 0.6525, 0.478, 0.6585], ["O", 0.7244, 0.133, 0.8092], ["Ga", 0.817, 0.0609, 0.7426], ["O", 0.9829, 0.3304, 0.6773], ["Ga", 0.3613, 0.7055, 0.7914], ["O", 0.6826, 0.3234, 0.9637], ["O", 0.533, 0.1347, 0.9106], ["O", 0.0852, 0.6718, 0.7445], ["O", 0.6513, 0.0721, 0.7331], ["O", 0.6609, 0.6324, 0.685], ["Ga", 0.8151, 0.9629, 0.942], ["Ga", 0.6873, 0.1674, 0.9398], ["Ga", 0.4733, 0.5074, 0.8233], ["O", 0.185, 0.3328, 0.9625], ["O", 0.5021, 0.992, 0.6348], ["Zr", 0.1724, 0.5084, 0.6695], ["O", 0.1747, 0.4783, 0.7194], ["Zr", 0.536, 0.33, 0.8813], ["O", 0.6732, 0.2578, 0.8645], ["O", 0.6862, 0.3504, 0.6338], ["O", 0.5117, 0.5013, 0.6355], ["Zr", 0.8192, 0.5032, 0.936], ["O", 0.2916, 0.2922, 0.7408], ["O", 0.5495, 0.2713, 0.7489], ["O", 0.5429, 0.4542, 0.7919], ["O", 0.0133, 0.5257, 0.9637], ["O", 0.1756, 0.9836, 0.9059], ["O", 0.6478, 0.8306, 0.9636], ["O", 0.8193, 0.1418, 0.9634], ["O", 0.2793, 0.3882, 0.8303], ["Zr", 0.9929, 0.8159, 0.8961], ["O", 0.987, 0.0121, 0.6349], ["Zr", 0.1689, 0.8287, 0.7131], ["O", 0.6935, 0.8606, 0.7459], ["Ga", 0.2396, 0.196, 0.8304], ["O", 0.8324, 0.3296, 0.9148], ["O", 0.8502, 0.1508, 0.8679], ["Ga", 0.4175, 0.2876, 0.7701], ["O", 0.9825, 0.3122, 0.8258], ["O", 0.988, 0.799, 0.6917], ["O", 0.1879, 0.854, 0.9643], ["O", 0.4998, 0.7069, 0.9044], ["O", 0.203, 0.5162, 0.7842], ["Ga", 0.9995, 0.6895, 0.6563], ["Ga", 0.0995, 0.5058, 0.7521], ["O", 0.5066, 0.3269, 0.6838], ["Zr", 0.5436, 0.1848, 0.7111], ["O", 0.0448, 0.0599, 0.8291], ["Ga", 0.49, 0.8084, 0.9365], ["O", 0.0169, 0.6598, 0.9164], ["O", 0.1659, 0.3337, 0.6371], ["O", 0.3578, 0.0025, 0.7088], ["O", 0.3362, 0.6484, 0.6373], ["O", 0.826, 0.5097, 0.6815], ["O", 0.9634, 0.1182, 0.7165], ["O", 0.3523, 0.4795, 0.6816], ["O", 0.8295, 0.6538, 0.6347], ["O", 0.6693, 0.9939, 0.9192], ["Ga", 0.5278, 0.8676, 0.7321], ["O", 0.1406, 0.6731, 0.6832], ["Zr", 0.0323, 0.975, 0.7856], ["Zr", 0.3396, 0.0401, 0.9321], ["O", 0.8741, 0.4815, 0.8337], ["O", 0.1043, 0.7745, 0.8604], ["O", 0.7585, 0.9742, 0.6781]]}, "definitions": "The barrier for holes is the channel's valence edge less the insulator's, and that for electrons is the insulator's conduction edge less the channel's. By our own rule, the glass's valence edge passes over one filled level for every 20 anions, which in oxides usually puts it 0.2 to 0.7 eV under the highest, and with nitrogen can put it further. Its conduction edge passes over up to as many empty levels that are spread over fewer than ten atoms.", "run_times": ["r²SCAN and HSE06 on the channel's crystal (8 atoms): 8 s on 16 vCPUs (Intel Xeon).", "melt, quench and vibrations of the glass with PET-MAD, 6 runs (108 atoms): 845 to 2,530 s each on 4 vCPUs (AMD EPYC, Intel Xeon).", "r²SCAN relaxation of the glass in the DFT code, 6 runs (108 atoms): 100 to 278 s each on 16 vCPUs (AMD EPYC, Intel Xeon).", "levels of the glass in the DFT code, once with HSE06 and twice with dielectric-dependent PBE0, 6 runs (108 atoms): 224 to 487 s each on 16 vCPUs (AMD EPYC, Intel Xeon).", "melt and quench of the insulator on the channel with PET-MAD, 10 runs (288 atoms): 808 to 1,857 s each on 16 vCPUs (AMD EPYC, Intel Xeon).", "r²SCAN relaxation of the stack in the DFT code, 10 runs (384 atoms): 183 to 539 s each on 16 vCPUs (AMD EPYC, Intel Xeon)."]}